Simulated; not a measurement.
{"formula": "AgCu2TaS4", "space_group": "P-42m", "property": "infrared spectrum", "method": {"name": "r²SCAN, from the harmonic vibrations at Γ and the Born charges", "program": "dft", "known_error": "In our tests of r²SCAN on 200 measured infrared and Raman lines of 41 crystals, half of the frequencies were within 1.6% and nine in ten within 7%, soft ones worst, but no intensity was compared with a measurement."}, "notes": ["By symmetry, the optical modes are 2A1 + B1, seen in Raman spectra alone; 4B2 + 6E, seen in both Raman and infrared spectra; and 2A2, seen in neither.", "Only a few kinds of bond are examined in naming a mode's motion, so it may also stretch others.", "The lines are at their harmonic, transverse frequencies. Stability away from Γ wasn't calculated. Intensities are areas, averaged over directions and for a mole of the formula as it's written. A relative one has the largest as 100, and is null where symmetry forbids the line. Brackets give the direction of the field that is absorbed. Only the main shares of the kinetic energy are given.", "The values leave out spin–orbit coupling.", "The remaining notes are on the crystal's structure and ground state.", "r²SCAN puts Cu's and Ag's filled d levels too high, so such a compound's gap is typically 0.6 to 1.1 eV too narrow, and can close."], "values": {"infrared_active_lines": 10, "strongest_line_cm-1": 400, "its_intensity_km_per_mol": 313, "total_intensity_km_per_mol": 463, "highest_polar_longitudinal_frequency_cm-1": 410, "lines": [{"frequency_cm-1": 55, "symmetry": "E (⊥ c)", "relative_intensity": 0, "raman_active": true, "kinetic_energy": "Ag 70%, Cu 18%"}, {"frequency_cm-1": 86, "symmetry": "A2", "relative_intensity": null, "raman_active": false, "kinetic_energy": "Cu 88%"}, {"frequency_cm-1": 112, "symmetry": "E (⊥ c)", "relative_intensity": 0, "raman_active": true, "kinetic_energy": "Cu 63%, Ta 23%"}, {"frequency_cm-1": 121, "symmetry": "B2 (∥ c)", "relative_intensity": 0, "raman_active": true, "kinetic_energy": "Cu 65%, Ta 17%, Ag 16%"}, {"frequency_cm-1": 126, "symmetry": "B2 (∥ c)", "relative_intensity": 0, "raman_active": true, "kinetic_energy": "Ag 58%, Ta 32%"}, {"frequency_cm-1": 177, "symmetry": "E (⊥ c)", "relative_intensity": 0, "raman_active": true, "kinetic_energy": "Cu 70%, Ta 17%"}, {"frequency_cm-1": 219, "symmetry": "E (⊥ c)", "relative_intensity": 0, "raman_active": true, "kinetic_energy": "S 90%", "motion": "stretches Cu–S"}, {"frequency_cm-1": 235, "symmetry": "A2", "relative_intensity": null, "raman_active": false, "kinetic_energy": "S 88%", "motion": "stretches Cu–S"}, {"frequency_cm-1": 245, "symmetry": "B2 (∥ c)", "relative_intensity": 4, "raman_active": true, "kinetic_energy": "S 84%"}, {"frequency_cm-1": 250, "symmetry": "E (⊥ c)", "relative_intensity": 6, "raman_active": true, "kinetic_energy": "S 80%, Cu 17%", "motion": "stretches Cu–S"}, {"frequency_cm-1": 267, "symmetry": "A1", "relative_intensity": null, "raman_active": true, "kinetic_energy": "S 100%"}, {"frequency_cm-1": 275, "symmetry": "B1", "relative_intensity": null, "raman_active": true, "kinetic_energy": "S 100%", "motion": "stretches Cu–S"}, {"frequency_cm-1": 400, "symmetry": "E (⊥ c)", "relative_intensity": 100, "raman_active": true, "kinetic_energy": "S 80%, Ta 18%", "motion": "stretches Ta–S"}, {"frequency_cm-1": 401, "symmetry": "B2 (∥ c)", "relative_intensity": 36, "raman_active": true, "kinetic_energy": "S 82%, Ta 16%", "motion": "stretches Ta–S"}, {"frequency_cm-1": 414, "symmetry": "A1", "relative_intensity": null, "raman_active": true, "kinetic_energy": "S 100%", "motion": "stretches Ta–S"}]}, "structure": {"cell": {"a": 5.536, "c": 5.982}, "sites": [["Ag", "1a", 0, 0, 0], ["Cu", "2f", 0.5, 0, 0.5], ["Ta", "1c", 0, 0, 0.5], ["S", "4n", 0.2467, 0.2467, 0.287]], "relaxed_in": "r²SCAN", "starting_structure": "a calculated one, made by putting other elements into a structure from the Materials Project or the Crystallography Open Database and relaxing it with the learned potential PET-OMat"}, "ground_state": {"method": "r²SCAN", "program": "dft", "energy_above_hull_meV_per_atom": 0, "magnetic_order": "none"}, "notes_on_the_results": {"notes": ["The Born charges, as means over directions and each element's atoms, are 0.56 for Ag, 0.24 for Cu, 2.16 for Ta and −0.80 for S. A line's dipole needn't follow from the mean Born charges, since their principal values run from −0.06 to 0.46 for Cu and from −1.65 to −0.37 for S."]}, "run_times": {"this_property": ["r²SCAN DFPT Γ-point phonons, permittivity and Born charges with their ground state (8 atoms, 5×5×5 k-mesh, further k-points of its own for the field's response): 25 s on 16 vCPUs (AMD EPYC)."]}}